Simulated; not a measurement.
{"formula": "GdCo2B2", "space_group": "I4/mmm", "property": "magnetic moments under pressure", "method": {"name": "r²SCAN, from cells of slightly less and more volume with the shape and atoms relaxed, at 0 K", "program": "dft", "known_error": "In our tests of r²SCAN on three strongly magnetic metals, the net moment's fall with pressure was within 12% of the measured one in two of them, but three times too small in YFe₂, and in 29 crystals whose d ln m/d ln V was 1 or more, another meta-GGA found no magnetic order in half, and typically differed by a factor of two in the rest."}, "notes": ["The remaining notes are on the crystal's structure and ground state.", "r²SCAN can choose the wrong magnetic order in a metal."], "caution": "The crystal's structure or ground state is in some doubt; see the notes after the results.", "structure": {"cell": {"a": 3.54, "c": 9.572}, "sites": [["Gd", "2a", 0, 0, 0], ["Co", "4d", 0, 0.5, 0.25], ["B", "4e", 0, 0, 0.3421]], "relaxed_in": "r²SCAN", "starting_structure": "a calculated one from the Materials Project"}, "values": {"log_moment_slope_with_log_volume": 0.08, "hydrostatic_bulk_modulus_GPa": 146}, "ground_state": {"method": "r²SCAN", "program": "dft", "energy_above_hull_meV_per_atom": 0, "magnetic_order": "ferromagnetic", "kind_of_order_is_decided_in_this_method": false}, "notes_on_the_results": {"notes": ["With 2% less and more volume (steps of 0.02 in ln V), and the shape and atoms relaxed, in the same magnetic order, the pressure changes by +3.02 and −2.82 GPa, which is a bulk modulus of 146 GPa. Each 1% of volume changes a by 0.23% and c by 0.53%.", "The integral of the spin density's size, which is 1.49 μB per atom, changes by −0.15% when squeezed and by +0.17% when stretched, so d ln m/d ln V is 0.08. The net moment changes by −0.005 and +0.005 μB per formula unit.", "The remaining notes are on the crystal's structure and ground state.", "Learned potentials relaxed some other structures of this formula and put them higher, and DFT didn't calculate them, so one may still be lower.", "The magnetic order is undecided, since the lowest states are too close to rank with confidence."]}, "run_times": {"this_property": ["r²SCAN relaxation in a fixed cell, 5 runs (5 atoms, 1,600 k-points, spin-polarised): from 9 s (1 step) to 13 s (3 steps) on 16 vCPUs (AMD EPYC), summing to 56 s."]}}